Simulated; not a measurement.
{"formula": "CuScO2", "space_group": "R-3m", "property": "lattice thermal conductivity", "of": {"temperature_K": 300}, "method": {"name": "the phonons' Boltzmann equation with three-phonon, four-phonon and isotope scattering, and wave-like tunnelling between branches, on forces from r²SCAN", "program": "The DFT code, phono3py 4.13 and FourPhonon 1.3, with our own scripts for the force constants", "known_error": "In our test of r²SCAN near 300 K on 44 crystals that are bonded in three dimensions, it lay typically 13% above single crystals' measured values and 50% above polycrystals', and one in ten was off by a factor of 2."}, "notes": ["The crystal is taken as perfectly ordered, and any mixing of its elements on one kind of site, as in a solid solution, would usually lower the conductivity, and greatly if their masses differ widely.", "The conductivity is a mean over directions, for the perfect lattice as it is at 0 K, whether or not that survives to this temperature.", "The force constants were fitted to the forces in 108 randomly displaced supercells, with Born charges found by perturbation theory with r²SCAN.", "The strongest bonds set the cubic forces' share, which says little of a loosely held atom.", "The carriers' medians are weighted by the heat that each mode carries, and that of the free path needn't be the product of the other two. These medians follow whichever modes still carry the heat, so more scattering can raise them.", "Branches are counted from the lowest at each wavevector.", "The phonons' mesh has 3,969 wavevectors, and a listed mode's share of the heat is that of all its equivalent wavevectors together. The modes nearest Γ also stand for the longer waves that the mesh misses, so their shares, and those of the lowest frequencies, depend on the mesh. The four-phonon rates are sampled at random, so the lifetime and share of a mode that is scattered mostly that way can be far off.", "Tunnelling between branches is in the conductivity, and is left out of the shares of the heat and of the medians. Tunnelling isn't calculated again for any figure in grains, with one isotope or without four-phonon scattering.", "The grains' walls are taken to scatter every phonon.", "Wavevectors q are in the reciprocal axes of the conventional cell.", "The remaining notes are on the crystal's structure and ground state.", "r²SCAN binds monovalent Cu in oxides too weakly against divalent Cu and the metal, by about 0.1 eV for each Cu atom in our test against measurement. So it makes Cu₂O unstable against CuO and Cu, though the real one is stable.", "r²SCAN puts Cu's and Ag's filled d levels too high, so such a compound's gap is typically 0.8 to 1.5 eV too narrow, and can close."], "values": {"conductivity_W_per_m_K": 23, "conductivity_by_axis_W_per_m_K": {"a": 20, "b": 20, "c": 30}, "isotopically_pure_conductivity_W_per_m_K": 24, "conductivity_in_100_nm_grains_W_per_m_K": 12, "lattice_thermal_diffusivity_mm2_per_s": 9.0, "isochoric_heat_capacity_MJ_per_m3_K": 2.56, "heat_carriers": {"median_free_path_nm": 86, "median_speed_km_per_s": 3.9, "median_lifetime_ps": 25, "percent_of_heat_capacity_that_carries_half_the_heat": 1.2}, "frequency_below_which_heat_is_carried_cm-1": {"50%": 68, "90%": 238}, "percent_of_heat_by_frequency_cm-1": {"0 to 50": 26, "50 to 100": 39, "100 to 150": 12, "150 to 200": 9, "200 to 250": 6, "250 to 300": 3, "300 to 350": 2, "over 350": 4}, "percent_of_heat_by_branch": {"1": 23, "2": 23, "3": 31, "4": 8, "5": 10, "6": 3, "7 to 12": 4}, "modes_that_carry_the_most_heat": [{"branch": 3, "at": "q = (0, 0, 1/3)", "equivalent_wavevectors": 2, "frequency_cm-1": 59, "speed_km_per_s": 9.1, "lifetime_ps": 100, "percent_of_heat": 3.3}, {"branch": 3, "at": "q = (0, 1/21, 1/3)", "equivalent_wavevectors": 6, "frequency_cm-1": 64, "speed_km_per_s": 8.3, "lifetime_ps": 55, "percent_of_heat": 3.3}, {"branch": 3, "at": "q = (1/21, 0, 1/3)", "equivalent_wavevectors": 6, "frequency_cm-1": 64, "speed_km_per_s": 8.3, "lifetime_ps": 53, "percent_of_heat": 3.2}, {"branch": 3, "at": "q = (1/21, 0, 0)", "equivalent_wavevectors": 6, "frequency_cm-1": 39, "speed_km_per_s": 6.3, "lifetime_ps": 83, "percent_of_heat": 2.9}, {"branch": 2, "at": "q = (1/21, 0, 1/3)", "equivalent_wavevectors": 6, "frequency_cm-1": 36, "speed_km_per_s": 4.6, "lifetime_ps": 130, "percent_of_heat": 2.5}, {"branch": 1, "at": "q = (1/21, 0, 0)", "equivalent_wavevectors": 6, "frequency_cm-1": 12, "speed_km_per_s": 2.1, "lifetime_ps": 530, "percent_of_heat": 2.0}, {"branch": 2, "at": "q = (1/21, 0, 0)", "equivalent_wavevectors": 6, "frequency_cm-1": 23, "speed_km_per_s": 3.9, "lifetime_ps": 150, "percent_of_heat": 2.0}, {"branch": 1, "at": "q = (0, 1/21, 1/3)", "equivalent_wavevectors": 6, "frequency_cm-1": 27, "speed_km_per_s": 3.5, "lifetime_ps": 160, "percent_of_heat": 1.8}], "heat_capacity_weighted_anharmonic_linewidth_percent_of_frequency": 1.6, "cubic_forces_at_classical_thermal_displacements_percent_of_harmonic": 19, "four_phonon_percent_of_heat_carrying_phonons_scattering": 17, "tunnelling_percent_of_conductivity": 1}, "structure": {"cell": {"a": 3.216, "c": 17.031}, "sites": [["Cu", "3a", 0, 0, 0], ["Sc", "3b", 0, 0, 0.5], ["O", "6c", 0, 0, 0.107]], "relaxed_in": "r²SCAN", "starting_structure": "a measured one from the Crystallography Open Database"}, "ground_state": {"method": "r²SCAN", "program": "dft", "energy_above_hull_meV_per_atom": 12, "magnetic_order": "none"}, "notes_on_the_results": {"notes": ["The conductivity would be 29% higher without four-phonon scattering, and 1% lower in the relaxation-time approximation.", "Our own correction for the longest sound waves, which phono3py's mesh samples poorly, gives 11% of the conductivity.", "A separate calculation of its harmonic spectrum, by frozen waves, found no imaginary mode at its own wavevectors."]}, "run_times": {"this_property": ["Drawing of randomly displaced supercells: 1 s on 4 vCPUs (Intel Xeon).", "r²SCAN single point, 112 runs: from 4 s (16 atoms, 2×2×2 k-mesh) to 44 s (32 atoms, 18 k-points) on 4 vCPUs, summing to 29 min.", "r²SCAN DFPT permittivity and Born charges with their ground state (4 atoms, 338 k-points, 2,704-point k-mesh for the field's response in a reduced basis): 3.2 min on 16 vCPUs (Intel Xeon).", "phono3py and FourPhonon, phonon Boltzmann transport with three-phonon scattering and randomly sampled four-phonon processes, after a fit of force constants to given forces (4 atoms, 3,969 three-phonon q-points): 3.2 min on 16 vCPUs (AMD EPYC).", "Together these used 3.6 vCPU-hours."]}}